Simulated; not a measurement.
{"formula": "La2CoAu", "space_group": "Amm2", "property": "Bader charges", "method": {"name": "r²SCAN, with Bader's analysis of the density", "program": "our DFT code", "known_error": "In our tests on over 100 crystals, our DFT code's and VASP's mean charges of an element differed by 0.01 e in the median, and by about 0.3 e at most, in perchlorates, where our DFT code's match a calculation with all the electrons."}, "notes": ["Sites are numbered by element in the order of the structure's list, and are given only where an element's atoms differ by 0.05 e or more.", "A Bader charge is not an oxidation state: in a salt it's usually smaller, and in an alloy it also counts how the atoms share the space.", "Our own script averages the atoms' charges, and gives any maximum of the density on a bond between two like atoms of a non-metal or metalloid to those atoms.", "Electrons between the atoms, as in an electride, count as an atom's unless the density has a maximum there.", "The values leave out spin–orbit coupling.", "The remaining notes are on the crystal's structure and ground state.", "r²SCAN puts the magnetic metals Cr, Fe and Co too low in energy beside many of their compounds, so one that has been made can seem unstable, most of all where that element is among its competing phases."], "values": {"mean_charges_e": {"La": 1.19, "Co": -0.92, "Au": -1.46}, "charges_of_unlike_sites_e": {"La1": 1.11, "La2": 1.27}, "mean_basin_volumes_Å3": {"La": 23.9, "Co": 21.9, "Au": 30.1}}, "structure": {"cell": {"a": 4.554, "b": 4.21, "c": 10.402}, "sites": [["La", "2a", 0, 0, 0], ["La", "2b", 0.5, 0, 0.3022], ["Co", "2a", 0, 0, 0.7823], ["Au", "2b", 0.5, 0, 0.5954]], "relaxed_in": "r²SCAN", "starting_structure": "a calculated one from the Alexandria database"}, "ground_state": {"method": "r²SCAN", "program": "our DFT code", "energy_above_hull_meV_per_atom": 151, "magnetic_order": "none"}, "run_times": {"this_property": ["Our DFT code, r²SCAN single point with Bader charges (4 atoms, 2,112 k-points): 83 s on 4 vCPUs (Intel Xeon)."]}}